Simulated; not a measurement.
{"formula": "CH3NH3SnCl3", "space_group": "Pm", "property": "orbital make-up of the electronic states", "method": {"name": "r²SCAN+rVV10, with Löwdin's projections of the states", "program": "our DFT code", "known_error": "In our tests on 61 crystals, our DFT code and VASP agreed within 0.05 eV on a centre and 1 point on a share nine times in ten, but another choice of orbitals often changes a share by 10 to 60% of itself, and typically moves a centre by 0.1 eV, or by 0.3 for an early metal's d and 0.7 for a metal's p."}, "notes": ["Our DFT code projects the states on free atoms' orbitals, made orthogonal by Löwdin's method, and our own script averages over energy, so counts and shares are approximate.", "A shell's centre is the mean energy of the middle 80% of its filled states, over all its element's atoms, and its marks are the means around their 10% and 90% points. Its count includes its share of the bonds, so a formally empty shell has one too.", "What a shell has below the lowest energy that is counted, as in the 2s bands of N, O and F, is left out, so its count can be short.", "Energies are from the valence-band top, and states are counted down to −12 eV, or −17 for Sn 5s. A shell may have gaps between its marks, so its centre is a mean and needn't be a level. Weight in a distant band can pull a mark far out, and the centre too.", "The shares of the highest filled and the lowest empty state are means over any states that are degenerate with them. Those within 0.3 eV can differ, since a flatter band nearby can outweigh that state.", "The rest of the states lies in shells that aren't named, such as most elements' outer s, or in no orbital, as between the atoms.", "These states are calculated without spin–orbit coupling, which would split Sn 5p.", "The remaining notes are on the crystal's structure and ground state.", "The gap in r²SCAN+rVV10 is typically 20 to 30% too narrow, by our tests.", "With spin–orbit coupling a gap in r²SCAN+rVV10 is usually too narrow, so it needn't be nearer the real one than the gap without."], "caution": "The crystal's structure or ground state is in some doubt; see the notes after the results.", "values": {"filled_shells": {"N 2p": {"electrons_per_atom": 3.7, "centre_eV": -9.23, "lower_mark_eV": -9.9, "upper_mark_eV": -6.5}, "H 1s": {"electrons_per_atom": 0.5, "centre_eV": -7.21, "lower_mark_eV": -9.9, "upper_mark_eV": -5.5}, "Sn 5s": {"electrons_per_atom": 1.9, "centre_eV": -5.12, "lower_mark_eV": -9.4, "upper_mark_eV": -0.8}, "Sn 5p": {"electrons_per_atom": 1.2, "centre_eV": -3.69, "lower_mark_eV": -5.0, "upper_mark_eV": -1.0}, "C 2p": {"electrons_per_atom": 3.1, "centre_eV": -6.3, "lower_mark_eV": -9.1, "upper_mark_eV": -5.4}, "Cl 3p": {"electrons_per_atom": 5.5, "centre_eV": -3.1, "lower_mark_eV": -5.0, "upper_mark_eV": -2.1}}, "shares_within_0.3_eV_of_the_valence_band_top_percent": {"Cl 3p": 41, "Sn 5s": 33, "Sn 5p": 23, "the rest": 2}, "shares_within_0.3_eV_of_the_conduction_band_bottom_percent": {"Sn 5p": 79, "Cl 3p": 6, "H 1s": 1, "the rest": 14}, "shares_of_the_highest_filled_state_percent": {"Cl 3p": 37, "Sn 5s": 32, "Sn 5p": 29, "the rest": 2}, "shares_of_the_lowest_empty_state_percent": {"Sn 5p": 82, "Cl 3p": 3, "H 1s": 1, "the rest": 14}}, "structure": {"cell": {"a": 5.713, "b": 5.508, "c": 5.721, "beta": 98.62}, "sites": [["N", "1a", 0, 0, 0], ["H", "1a", -0.0405, 0, 0.8197], ["H", "1a", 0.8418, 0, 0.3081], ["H", "2c", 0.1023, 0.1515, 0.0473], ["H", "2c", 0.6823, 0.1624, 1.0657], ["Sn", "1b", 0.364, 0.5, 0.6018], ["C", "1a", 0.785, 0, 0.1182], ["Cl", "1a", 0.3388, 0, 0.5656], ["Cl", "1b", 0.3052, 0.5, 0.144], ["Cl", "1b", 0.9148, 0.5, 0.5916]], "relaxed_in": "r²SCAN+rVV10", "starting_structure": "a calculated one from the Materials Project"}, "ground_state": {"method": "r²SCAN+rVV10", "program": "our DFT code", "energy_above_hull_meV_per_atom": 44, "magnetic_order": "none"}, "notes_on_the_results": {"notes": ["The remaining notes are on the crystal's structure and ground state.", "The crystal's relaxation moved far from the starting structure."]}, "run_times": {"this_property": ["Our DFT code, r²SCAN+rVV10 single point with density of states (12 atoms, 5×5×5 k-mesh, 10×10×10 k-mesh for the density of states): 16 s on 16 vCPUs (AMD EPYC)."]}}